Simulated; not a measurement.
{"formula": "La2Mg3Pd2Al", "space_group": "Cm", "property": "relaxed structure and formation energy", "method": {"name": "r²SCAN", "program": "dft", "known_error": "On alloys and other crystals with few anions or none in our tests, it missed measured formation enthalpies by 0.05 eV per atom and volumes by 1.5% on average. Its competing phases and elements may have used any of our builds. Put on one zero, their energies agreed within 0.13 meV per atom in nine of ten, but about one magnetic run in fifty ended in another state."}, "notes": ["A learned potential took the relaxation's first steps, and DFT finished it. No distortion of lower symmetry was looked for, except any that an order of spins or orbitals brings, so the crystal may be unstable against one.", "The hull is built from a list of measured and predicted phases of these elements, in the same method. Most of those were relaxed by a learned potential and then loosely by DFT, which in a few left the potential's cell as it was.", "In our tests the cohesive energies of 22 transition metals missed by 0.4 eV per atom on average, and a compound carries its elements' errors in proportion.", "The states at the Fermi level are averaged over about 0.1 eV.", "A label such as La1 counts that element's sites, in the structure's order.", "Our list of phases has no other structure of this formula, so none was compared."], "structure": {"cell": {"a": 10.323, "b": 4.452, "c": 7.979, "beta": 90.68}, "sites": [["La", "2a", 0, 0, 0], ["La", "2a", 0.118, 0, 0.5148], ["Mg", "2a", 0.4022, 0, 0.3056], ["Mg", "2a", 0.404, 0, 0.6989], ["Mg", "2a", 0.7132, 0, 0.1957], ["Pd", "2a", 0.2719, 0, 0.9875], ["Pd", "2a", 0.8337, 0, 0.5163], ["Al", "2a", 0.7145, 0, 0.8103]], "relaxed_in": "r²SCAN", "before_relaxation": {"source": "a calculated one from the Open Quantum Materials Database", "space_group": "Cm", "cell": {"a": 10.326, "b": 4.408, "c": 8.031, "beta": 90.61}, "sites": [["La", "2a", 0, 0, 0], ["La", "2a", 0.1198, 0, 0.5142], ["Mg", "2a", 0.4056, 0, 0.3058], ["Mg", "2a", 0.4081, 0, 0.6985], ["Mg", "2a", 0.7123, 0, 0.1972], ["Pd", "2a", 0.2765, 0, 0.9897], ["Pd", "2a", 0.8329, 0, 0.5146], ["Al", "2a", 0.7128, 0, 0.8099]]}}, "values": {"formation_energy_eV_per_atom": -0.599, "energy_above_hull_meV_per_atom": 3, "cohesive_energy_eV_per_atom": 3.7, "band_gap_eV": 0.0, "states_at_fermi_level_per_eV_per_atom": 0.47, "unenhanced_sommerfeld_coefficient_mJ_per_K2_per_mol_of_atoms": 1.1, "density_g_per_cm3": 5.35, "volume_Å3_per_atom": 22.92, "magnetic_order": "none", "dimensions_of_bonding": 3, "is_polar": true, "nearest_neighbours_Å": {"Pd–Al": 2.66, "Mg–Pd": 2.69, "La–Pd": 2.81}, "neighbours": {"La1": "3 Pd (1 at 2.81 and 2 at 3.24 Å), 3 Al (1 at 3.30 and 2 at 3.50 Å) and 7 Mg at 3.36 to 3.49 Å", "La2": "3 Pd (1 at 2.93 and 2 at 3.15 Å), 8 Mg at 3.28 to 3.55 Å and 2 Al at 3.38 Å", "Mg1": "3 Pd (1 at 2.86 and 2 at 2.88 Å), 4 Mg (2 at 3.08, 1 at 3.14 and 1 at 3.34 Å) and 5 La (1 at 3.39, 2 at 3.46 and 2 at 3.55 Å)", "Mg2": "3 Pd (1 at 2.69 and 2 at 2.75 Å), 3 Al (2 at 3.10 and 1 at 3.32 Å), 1 Mg at 3.14 Å and 5 La (1 at 3.28, 2 at 3.41 and 2 at 3.47 Å)", "Mg3": "3 Pd (1 at 2.83 and 2 at 2.85 Å), 1 Al at 3.08 Å, 3 Mg (2 at 3.08 and 1 at 3.34 Å) and 5 La (1 at 3.36, 2 at 3.49 and 2 at 3.53 Å)", "Pd1": "4 Mg (1 at 2.69, 2 at 2.85 and 1 at 2.86 Å), 2 Al at 2.70 Å and 3 La (1 at 2.81 and 2 at 3.24 Å)", "Pd2": "1 Al at 2.66 Å, 5 Mg (2 at 2.75, 1 at 2.83 and 2 at 2.88 Å) and 3 La (1 at 2.93 and 2 at 3.15 Å)", "Al": "3 Pd (1 at 2.66 and 2 at 2.70 Å), 4 Mg (1 at 3.08, 2 at 3.10 and 1 at 3.32 Å) and 5 La (1 at 3.30, 2 at 3.38 and 2 at 3.50 Å)"}, "lowest_mixture_of_other_formulas": [{"formula": "LaMg2Pd", "space_group": "Cmcm", "share_of_atoms": 0.75, "formation_energy_eV_per_atom": -0.54, "structure_is_from": "the Materials Project"}, {"formula": "La3Pd2Al7", "space_group": "R-3m", "share_of_atoms": 0.125, "formation_energy_eV_per_atom": -0.714, "structure_is_from": "Alexandria"}, {"formula": "LaPdAl", "space_group": "Pnma", "share_of_atoms": 0.062, "formation_energy_eV_per_atom": -0.838, "structure_is_by_analogy": true}, {"formula": "LaPd2Al3", "space_group": "P6/mmm", "share_of_atoms": 0.062, "formation_energy_eV_per_atom": -0.877, "structure_is_from": "the Materials Project"}], "energy_above_that_mixture_meV_per_atom": 3}, "notes_on_the_results": {"notes": ["The formation energy is relative to double hcp La, hcp Mg, fcc Pd (ferromagnetic in r²SCAN, unlike the real metal; the moments lower that metal by about 10 meV per Pd atom) and fcc Al.", "The relaxed crystal is itself among the listed phases, one from OQMD.", "No lower state came from starting with parallel or opposed spins."]}, "run_times": {"relaxation_and_ground_state": ["The learned potential PET-MAD, first guess at the structure, which DFT may not use (8 atoms): 11 s on 4 vCPUs (AMD EPYC).", "r²SCAN single point, 4 runs (8 atoms): from 18 s (200 k-points, light settings) to 26 s (60 k-points, spin-polarised) on 4 vCPUs (AMD EPYC), summing to 81 s.", "r²SCAN single point, 9 runs: from 11 s (8 atoms, 200 k-points, spin-polarised, light settings) to 46 s (16 atoms, 120 k-points, spin-polarised, light settings) on 16 vCPUs (AMD EPYC), summing to 3.6 min.", "r²SCAN relaxation (8 atoms, 240 k-points, 5 steps): 15 s on 16 vCPUs (AMD EPYC).", "r²SCAN single point with band energies (8 atoms, 240 k-points, bands at 377 k-points): 26 s on 16 vCPUs (AMD EPYC).", "Together these used 74 vCPU-minutes."]}}